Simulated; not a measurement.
{"material": "amorphous B₃₂H₂₈N₂₅C₁₅ at 1.753 g/cm³", "family": "covalent amorphous films", "design": {"base": "B", "second": "N", "second_percent": 25, "third": "H", "third_percent": 28, "fourth": "C", "fourth_percent": 15, "packing": 62}, "nominal_atomic_percent": {"B": 32.0, "C": 15.0, "H": 28.0, "N": 25.0}, "method": "One cell of this glass, which learned potentials quenched from the melt and DFT then relaxed. One cell's values scatter about the glass's. Springs hindered gas molecules from forming while it was hot, and where there is Si they also hinder any O from bonding to C or H. The density is an input. So fast a quench leaves far more dangling bonds than a real film has, and the composition may really crystallise or unmix. VASP then calculated the cells in r²SCAN+rVV10 at one k-point, without spin. A cell counts as relaxed if no force is over 0.15 eV/Å. A learned potential proposes how the ions follow a strain or a field, and directions in which it slides are pinned. That can leave one cell's modulus a fifth too high. The moduli are Voigt's averages, an upper bound. Neighbours are counted within 0.4 Å of the sum of their covalent radii but not across four-membered rings, and their means are over the atoms other than hydrogen. The mean bond length averages each kind of bond's median, and leaves out bonds to hydrogen. The formation energy is from the elements' crystals and molecules, whose runs had their own cutoff and k-meshes, with no correction. The electrons' responses are plain r²SCAN's. The spectrum is of independent electrons on a finer mesh, with the empty bands raised by HSE06's shift. The index is at 633 nm, from ε∞ in a finite field, with that spectrum's dispersion. A defect's absorption can pull a cell's index below √ε∞.", "check_against_measurements": {"summary": "Against measurements on deposited films, at their measured densities, this method's mean error, and its root-mean-square error in a change, were: Young's modulus 15% high and 31% (9 cases, and 4 with no value); index 31% high and 76% (10 cases, and 7 with no value); dielectric constant κ 4% low and 23% (13 cases, and 1 with no value). Over amorphous materials of all sorts, they were 1% high and 2% for 50 bond lengths, and 1% high and 13% for 53 coordination numbers. The index did no better than predicting no change. No formation energy or thermal conductivity was compared.", "properties": {"Young's modulus": {"bar": "missed, with an error in a change of 31%, against a bar of 22% and 143% for predicting no change", "least_change_taken_as_resolved": "37%"}, "dielectric constant κ": {"bar": "missed, with an error in a change of 23%, against a bar of 15% and 40% for predicting no change", "least_change_taken_as_resolved": "27%"}, "mean bond length": {"bar": "missed, with an error in a change of 2.7% among films, against a bar of 2% and 22% for predicting no change", "least_change_taken_as_resolved": "4%"}, "mean coordination number": {"bar": "missed, with an error in a change of 13% (15% among films), against a bar of 10% and 69% for predicting no change", "least_change_taken_as_resolved": "17%"}}, "failed": {"refractive index": "an error in a change of 76%, against a bar of 3.5% and 18% for predicting no change"}}, "atoms_in_the_cell": {"B": 40, "C": 19, "H": 35, "N": 31}, "density_g_per_cm3": 1.753, "youngs_modulus_gpa": 99.277, "mean_coordination": 3.211, "mean_bond_length_angstrom": 1.491, "formation_energy_ev_per_atom": -0.479, "pressure_gpa": 0.348, "static_dielectric_constant": 4.738, "refractive_index": 1.926, "bulk_modulus_gpa": 80.198, "shear_modulus_gpa": 38.37, "electronic_dielectric_constant": 3.539, "hse06_gap_between_levels_at_gamma_ev": 2.88, "failures": [], "structure_from_the_learned_potential": {"cubic_cell_side_angstrom": 10.23, "positions_angstrom": {"B": [[9.071, 10.095, 6.635], [5.751, 6.177, 5.427], [4.827, 6.593, 3.076], [5.944, 3.503, 6.322], [2.097, 9.689, 8.62], [1.851, 4.692, 7.573], [9.094, 5.109, 3.718], [5.879, 4.002, 9.076], [5.434, 1.4, 3.306], [2.509, 7.684, 3.16], [8.077, 0.327, 4.222], [5.623, 5.67, 0.613], [3.331, 6.386, 5.081], [1.885, 8.206, 0.435], [3.136, 0.208, 0.533], [0.977, 8.771, 2.746], [0.556, 0.361, 4.945], [0.192, 4.699, 5.748], [8.182, 6.101, 1.395], [1.113, 4.165, 3.479], [7.524, 6.182, 9.081], [6.462, 7.374, 1.37], [9.966, 6.989, 9.967], [5.233, 8.906, 7.879], [4.368, 5.038, 7.106], [6.661, 5.611, 7.684], [7.253, 1.697, 9.583], [10.128, 5.262, 1.685], [7.253, 6.648, 3.592], [1.914, 1.366, 6.773], [8.221, 5.921, 5.821], [4.315, 2.084, 5.417], [9.815, 5.778, 7.884], [6.917, 1.871, 5.449], [2.177, 3.234, 5.473], [3.358, 3.045, 3.284], [2.396, 4.563, 1.396], [1.515, 5.933, 9.554], [2.337, 1.86, 9.081], [3.596, 4.885, 9.42]], "C": [[1.752, 9.527, 4.986], [4.949, 9.209, 6.368], [6.899, 1.309, 3.97], [9.343, 9.183, 7.829], [9.574, 0.115, 3.989], [9.616, 1.845, 0.316], [6.227, 0.851, 8.828], [8.718, 9.533, 5.192], [5.225, 0.815, 1.839], [4.525, 7.727, 8.605], [8.531, 1.112, 0.022], [8.826, 7.949, 7.811], [6.256, 9.74, 8.689], [7.109, 3.251, 9.678], [5.72, 4.347, 7.589], [8.954, 6.844, 8.787], [9.856, 9.552, 2.676], [9.43, 1.393, 6.73], [8.35, 2.359, 6.102]], "H": [[6.121, 0.27, 1.53], [7.03, 9.203, 9.234], [9.877, 9.536, 8.705], [8.596, 0.046, 0.233], [5.209, 6.879, 8.418], [5.176, 1.647, 1.126], [7.447, 2.031, 3.33], [6.329, 8.438, 0.852], [7.255, 3.533, 0.492], [3.57, 7.436, 8.179], [9.05, 8.831, 2.475], [4.458, 7.808, 9.686], [2.265, 6.568, 5.578], [4.315, 3.71, 1.499], [8.183, 7.744, 6.972], [3.146, 2.301, 0.72], [8.661, 8.462, 5.035], [5.413, 1.368, 8.328], [4.343, 8.467, 5.856], [4.371, 10.139, 6.368], [2.727, 10.025, 4.911], [1.732, 9.079, 5.985], [1.857, 8.789, 7.889], [8.83, 2.901, 5.284], [8.16, 3.103, 6.88], [8.626, 3.813, 2.1], [8.018, 3.623, 9.174], [6.4, 4.045, 5.336], [9.67, 2.906, 0.08], [9.835, 0.025, 1.852], [1.961, 2.959, 8.847], [4.198, 9.239, 1.864], [5.843, 9.42, 5.78], [9.608, 1.723, 7.751], [0.295, 1.433, 0.74]], "N": [[9.424, 5.433, 6.532], [8.804, 4.802, 2.283], [3.439, 3.72, 2.007], [2.133, 0.809, 8.111], [0.583, 1.298, 6.064], [0.85, 5.306, 8.407], [4.054, 10.193, 1.58], [1.902, 8.017, 1.858], [2.977, 2.157, 6.073], [2.363, 9.413, 10.04], [1.665, 8.54, 3.958], [3.51, 6.772, 3.679], [1.412, 4.157, 6.306], [4.953, 4.72, 9.957], [5.626, 2.09, 6.099], [3.254, 4.826, 7.993], [6.892, 6.167, 6.35], [8.289, 6.025, 4.396], [5.181, 6.548, 1.664], [7.067, 6.066, 0.261], [2.935, 1.555, 0.078], [9.594, 6.32, 0.919], [5.906, 6.592, 4.063], [1.13, 4.654, 2.111], [4.37, 2.181, 3.934], [10.227, 4.514, 4.327], [4.408, 5.815, 5.874], [7.572, 7.109, 2.312], [2.518, 5.161, 0.091], [2.194, 3.43, 4.051], [1.163, 7.283, 9.797]]}}, "structure_relaxed_by_dft": {"cubic_cell_side_angstrom": 10.23, "positions_angstrom": {"B": [[9.111, 10.057, 6.611], [5.746, 6.137, 5.438], [4.805, 6.592, 3.101], [6.049, 3.481, 6.405], [2.108, 9.697, 8.644], [1.849, 4.662, 7.573], [9.074, 5.122, 3.734], [5.866, 3.997, 9.13], [5.445, 1.458, 3.269], [2.428, 7.613, 3.21], [8.094, 0.39, 4.213], [5.616, 5.712, 0.623], [3.327, 6.327, 5.108], [1.89, 8.211, 0.469], [3.138, 0.232, 0.544], [0.912, 8.706, 2.795], [0.6, 0.34, 4.929], [0.181, 4.678, 5.751], [8.155, 6.187, 1.417], [1.088, 4.172, 3.467], [7.54, 6.171, 9.106], [6.419, 7.444, 1.445], [9.961, 7.014, 9.973], [5.257, 8.897, 7.835], [4.372, 4.973, 7.124], [6.67, 5.601, 7.694], [7.193, 1.667, 9.63], [10.116, 5.334, 1.689], [7.233, 6.664, 3.616], [1.96, 1.356, 6.767], [8.21, 5.925, 5.838], [4.342, 2.097, 5.4], [9.827, 5.762, 7.881], [6.959, 1.832, 5.41], [2.14, 3.193, 5.455], [3.344, 3.075, 3.275], [2.388, 4.613, 1.402], [1.523, 5.954, 9.55], [2.294, 1.862, 9.096], [3.6, 4.879, 9.436]], "C": [[1.774, 9.48, 4.907], [4.988, 9.18, 6.326], [6.902, 1.323, 3.906], [9.365, 9.153, 7.813], [9.585, 0.124, 4.018], [9.598, 1.756, 0.218], [6.163, 0.845, 8.85], [8.675, 9.562, 5.189], [5.247, 0.896, 1.793], [4.536, 7.746, 8.595], [8.472, 1.048, 0.04], [8.85, 7.918, 7.791], [6.267, 9.744, 8.635], [7.07, 3.23, 9.751], [5.735, 4.335, 7.642], [8.971, 6.813, 8.783], [9.867, 9.592, 2.69], [9.504, 1.349, 6.706], [8.378, 2.291, 6.095]], "H": [[6.164, 0.373, 1.489], [7.095, 9.23, 9.124], [9.906, 9.509, 8.689], [8.501, 10.222, 0.315], [5.259, 6.918, 8.478], [5.159, 1.739, 1.091], [7.385, 2.102, 3.268], [6.317, 8.466, 0.827], [7.185, 3.485, 0.584], [3.598, 7.413, 8.15], [9.027, 8.932, 2.416], [4.433, 7.889, 9.67], [2.277, 6.515, 5.633], [4.293, 3.739, 1.481], [8.235, 7.714, 6.928], [3.017, 2.33, 0.772], [8.55, 8.494, 5.01], [5.323, 1.358, 8.379], [4.374, 8.438, 5.815], [4.404, 10.111, 6.341], [2.727, 9.953, 4.599], [1.93, 9.154, 5.945], [1.855, 8.795, 7.915], [8.846, 2.875, 5.296], [8.155, 3.012, 6.898], [8.578, 3.879, 2.081], [8.002, 3.599, 9.285], [6.622, 4.04, 5.49], [9.667, 2.806, 10.163], [9.929, 0.108, 1.898], [1.833, 2.933, 8.87], [4.288, 9.273, 1.816], [5.89, 9.394, 5.741], [9.686, 1.675, 7.732], [0.295, 1.333, 0.595]], "N": [[9.416, 5.413, 6.538], [8.781, 4.856, 2.29], [3.429, 3.772, 2.011], [2.178, 0.807, 8.112], [0.652, 1.305, 6.03], [0.864, 5.311, 8.404], [4.108, 10.23, 1.545], [1.911, 8.057, 1.911], [3.004, 2.161, 6.052], [2.379, 9.418, 10.062], [1.472, 8.323, 4.06], [3.489, 6.751, 3.713], [1.395, 4.12, 6.313], [4.951, 4.75, 9.982], [5.67, 2.11, 6.075], [3.257, 4.767, 8.001], [6.883, 6.179, 6.377], [8.276, 6.038, 4.412], [5.171, 6.593, 1.676], [7.071, 6.064, 0.266], [2.872, 1.579, 0.109], [9.577, 6.42, 0.966], [5.886, 6.582, 4.085], [1.108, 4.69, 2.097], [4.381, 2.224, 3.914], [10.203, 4.502, 4.327], [4.412, 5.723, 5.872], [7.536, 7.175, 2.349], [2.523, 5.2, 0.091], [2.169, 3.433, 4.035], [1.158, 7.295, 9.826]]}}, "run_times": ["melt and quenches on learned NEPs in LAMMPS, and an anneal on PET-MAD-S 1.6, 6 runs (122 to 125 atoms): 6,809 to 6,919 s each on 4 vCPUs (AMD EPYC).", "r²SCAN+rVV10 relaxation in VASP, 6 runs (122 to 125 atoms): 471 to 1,646 s each on 16 vCPUs (AMD EPYC, Intel Xeon).", "r²SCAN response to a field in VASP, with no result: 92 s on 16 vCPUs (AMD EPYC).", "r²SCAN+rVV10 elastic constants in VASP, 6 runs (122 to 125 atoms): 484 to 2,453 s each on 16 vCPUs (AMD EPYC, Intel Xeon).", "HSE06 levels in VASP, 4 runs (122 to 125 atoms): 61 to 371 s each on 16 vCPUs (AMD EPYC, Intel Xeon).", "r²SCAN optical spectrum in VASP, 4 runs (122 to 125 atoms): 280 to 539 s each on 16 vCPUs (AMD EPYC, Intel Xeon).", "r²SCAN response to a field in VASP, 3 runs (122 to 125 atoms): 778 to 1,052 s each on 16 vCPUs (AMD EPYC, Intel Xeon).", "r²SCAN response to a field in VASP (again, by damped steps, as the Born charges had missed their sum rule) (122 atoms): 701 s on 16 vCPUs (AMD EPYC).", "r²SCAN+rVV10 force constants in VASP, 3 runs (122 to 125 atoms): 661 to 992 s each on 16 vCPUs (AMD EPYC)."]}